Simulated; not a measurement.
{"reaction": "SbH2(NCO) → SbH2 + NCO", "what": "Loss of NCO from dihydrido(isocyanato)antimony as a radical, in the gas", "ligands": {"NCO": "isocyanato"}, "about": "Each species is calculated as one uncharged molecule in vacuum, in its lowest form found, whatever its form in a real solid, liquid or vapour. Molecules are chosen to fill series, and some have never been made.", "series": ["Loss of NCO from MH2(NCO) as a radical, in the gas", "Loss of X from SbH2X as a radical, in the gas", "Loss of NCO from Sb(NCO)Z2 as a radical, in the gas"], "method": {"program": "The DFT code, in Gaussian basis sets, with all electrons and scalar relativity (X2C).", "structures": "Shapes, conformers and spins were searched with the learned potential OrbMol-v2. The lowest few of each spin were then relaxed in PBE0-D3(BJ), which also gave the harmonic vibrations. That used x2c-TZVPPall on C and H, and the energies' basis on other atoms.", "energies": "Single points on those structures, each with a search for lower electronic states, in x2c-TZVPPall (quadruple zeta from K on) with added diffuse functions, and with no counterpoise correction. Open shells are unrestricted, and so is a singlet where that lowers it. Each species has the spin that is lowest in ωB97M-V, which is the main method. ωB97M(2) is a double hybrid.", "CCSD(T)": "On restricted Hartree–Fock orbitals, in x2c-TZVPPall, plus MP2's change on going to x2c-QZVPPall with added diffuse functions. Hf to Hg instead have cc-pwCVTZ-PP and cc-pwCVQZ-PP, with core potentials. The valence is correlated, with any shells just under it, and the rest is frozen. It isn't extrapolated to a complete basis.", "thermal_terms": "An ideal gas at 1 bar, of rigid rotors with PBE0-D3(BJ)'s unscaled harmonic vibrations. The entropy of modes under about 100 cm⁻¹ is damped by Grimme's formula. Only one conformer counts, so entropies and free energies of floppy molecules are rough. All the methods share these terms, and the spin–orbit shift.", "charges_and_bond_orders": "Intrinsic charges and spin populations come from the DFT code's own form of intrinsic atomic orbitals, and bond orders are Wiberg–Mayer indices in similar orbitals.", "spin_orbit_coupling": "Its shift is that of self-consistent two-component PBE0, in a triple-zeta basis with spin–orbit core potentials on heavy atoms. A light degenerate radical has its first-order lowering instead, and a free F, Cl or Br atom has its hydride's shift plus that lowering (an atom's from the DFT code's built-in PBE atom)."}, "check_against_measurements": "This reaction counts as unchecked, as the check had too few cases like it. On 36 measured main-group bond enthalpies (nearly all to H, halogens or alkyls, and none of them to Ga or In), ωB97M-V is off by a mean of 10 kJ/mol (3.1%), and passes the marks that were set beforehand.", "check_of_the_search": "Of 139 random reactions that were searched again, with 2.5 times the effort and other random starts, 0 of 263 species and 2 of 32 saddles came out over 4 kJ/mol lower. The largest fall in a barrier was 41 kJ/mol (13%). The reaction enthalpies moved by a mean of 0.1 kJ/mol (0.04%). That leaves out 1 whose repeat hadn't ended.", "products_less_reactants": {"enthalpy_at_298_K_kJ_per_mol": {"ωB97M-V": 307.2, "PBE0-D3(BJ)": 309.0, "r²SCAN-D4": 298.8, "ωB97M(2)": 316.4, "CCSD(T)": 307.4}, "agreement": "The 5 values agree on its sign. They span 18 kJ/mol, or 6% of ωB97M-V's.", "its_parts_kJ_per_mol": {"ωB97M-V electronic energy": 320.0, "spin–orbit shift": -1.5, "PBE0-D3(BJ) zero-point energy": -15.2, "heating to 298 K": 3.9}, "PBE0-D3(BJ)_entropy_at_298_K_J_per_mol_K": 147, "ωB97M-V_Gibbs_energy_at_1_bar_kJ_per_mol": {"298 K": 263, "500 K": 232, "700 K": 201}, "D3(BJ)_dispersion's_part_of_PBE0's_value_kJ_per_mol": 5.9}, "the_broken_bond_in_PBE0-D3(BJ)": {"ligand": "NCO", "distances_Å": {"Sb–N": 2.031}, "bond_order": 0.75, "relaxed_force_constant_N_per_m": 247, "ligand's_intrinsic_charge_e": -0.48, "ligand's_Bader_charge_e": -0.65, "electronic_energy_to_part_the_unrelaxed_fragments_kJ_per_mol": 323, "their_relaxation_afterwards_kJ_per_mol": {"the rest": 0, "the ligand": -2}}, "ceilings_on_the_rate": {"method": "A rough ceiling, as no path was searched: the equilibrium constant, times the rate at which the two products would rejoin if every collision of hard spheres 5 Å across did so, and at most kT/h. A barrier to rejoining, a change of spin or the need to line up makes the real rate lower, perhaps by powers of ten. It's the forward rate alone, in the high-pressure limit, so a small molecule at a reactor's pressure can be far slower, and a surface far faster. The rates aren't checked against measurements, and an error of 10 kJ/mol changes one 8-fold at 300 °C. The methods share their entropies, whose error can be tenfold too, and isn't in the spread.", "200 °C": {"log10_of_the_rate_per_s": {"ωB97M-V": -16.2, "PBE0-D3(BJ)": -16.4, "r²SCAN-D4": -15.3, "ωB97M(2)": -17.3, "CCSD(T)": -16.3}, "spread_across_methods_in_powers_of_ten": 1.9, "in_ωB97M-V": {"set_by": "the products' parting", "ΔH_kJ_per_mol": 307, "log10_of_the_prefactor_of_exp(−ΔH/RT)_per_s": 17.6}}, "300 °C": {"log10_of_the_rate_per_s": {"ωB97M-V": -10.3, "PBE0-D3(BJ)": -10.5, "r²SCAN-D4": -9.6, "ωB97M(2)": -11.2, "CCSD(T)": -10.3}, "spread_across_methods_in_powers_of_ten": 1.6, "in_ωB97M-V": {"set_by": "the products' parting", "ΔH_kJ_per_mol": 306, "log10_of_the_prefactor_of_exp(−ΔH/RT)_per_s": 17.6}}, "400 °C": {"log10_of_the_rate_per_s": {"ωB97M-V": -6.2, "PBE0-D3(BJ)": -6.3, "r²SCAN-D4": -5.5, "ωB97M(2)": -6.9, "CCSD(T)": -6.2}, "spread_across_methods_in_powers_of_ten": 1.4, "in_ωB97M-V": {"set_by": "the products' parting", "ΔH_kJ_per_mol": 306, "log10_of_the_prefactor_of_exp(−ΔH/RT)_per_s": 17.6}}}, "species": [{"species": "SbH2(NCO)", "name": "dihydrido(isocyanato)antimony", "formula": "CH2NOSb", "spin": "singlet", "starts_relaxed": {"by the learned potential": 24, "by DFT, until clearly higher": 5}, "in_PBE0-D3(BJ)": {"bonds_to_the_centre": [{"ligand": "H", "count": 2, "distances_Å": {"Sb–H": 1.711}, "bond_order": 0.97, "relaxed_force_constant_N_per_m": 223, "ligand's_intrinsic_charge_e": -0.09}, {"ligand": "NCO", "count": 1, "distances_Å": {"Sb–N": 2.031}, "bond_order": 0.75, "relaxed_force_constant_N_per_m": 247, "ligand's_intrinsic_charge_e": -0.48}], "angles_degrees": {"H–Sb–H": [91], "H–Sb–N": [93]}, "centre's_charge_e": {"intrinsic": 0.67, "Bader": 1.3}, "dipole_moment_D": 3.24, "highest_filled_level_eV": -7.66, "orbital_gap_eV": 6.11, "zero_point_energy_kJ_per_mol": 70.3, "entropy_at_298_K_J_per_mol_K": 319, "strongest_harmonic_infrared_bands_[cm⁻¹,km/mol]": [[444, 57], [680, 43], [839, 34], [1959, 344], [2343, 1598]], "atoms_Å": "Sb 0.000 0.000 0.000; H 0.541 0.753 1.438; H 1.616 -0.167 -0.539; O -1.904 2.784 -2.331; C -1.116 2.249 -1.654; N -0.257 1.770 -0.964"}}, {"species": "SbH2", "name": "antimony dihydride", "formula": "H2Sb", "spin": "doublet", "⟨S²⟩_in_ωB97M-V": 0.754, "starts_relaxed": {"by the learned potential": 8, "by DFT, until clearly higher": 3}, "in_PBE0-D3(BJ)": {"bonds_to_the_centre": [{"ligand": "H", "count": 2, "distances_Å": {"Sb–H": 1.712}, "bond_order": 0.99, "relaxed_force_constant_N_per_m": 225, "ligand's_intrinsic_charge_e": -0.09}], "angles_degrees": {"H–Sb–H": [90]}, "centre's_charge_e": {"intrinsic": 0.17, "Bader": 0.66}, "centre's_intrinsic_spin_population": 1.05, "dipole_moment_D": 0.24, "highest_filled_level_eV": -6.38, "orbital_gap_eV": 3.27, "zero_point_energy_kJ_per_mol": 28.4, "entropy_at_298_K_J_per_mol_K": 235, "strongest_harmonic_infrared_bands_[cm⁻¹,km/mol]": [[839, 34], [1955, 329]], "atoms_Å": "Sb 0.000 0.000 0.000; H -0.379 -0.362 1.630; H 1.387 -0.999 0.090"}}, {"species": "NCO", "name": "the neutral radical of the isocyanato ligand", "formula": "CNO", "smiles": "[N]=C=O", "spin": "doublet", "⟨S²⟩_in_ωB97M-V": 0.764}], "run_times": ["search over shapes, conformers and spins, with the learned potential OrbMol-v2, 3 runs (3 to 6 atoms): 10 to 39 s each on 4 vCPUs (AMD EPYC, Intel Xeon).", "PBE0-D3(BJ) relaxations and vibrations, in the DFT code, 3 runs (3 to 6 atoms): 41 to 242 s each on 4 vCPUs (AMD EPYC, Intel Xeon).", "single points in four functionals, with PBE0's charges and bond orders, in the DFT code, 3 runs (3 to 6 atoms): 16 to 39 s each on 4 vCPUs (AMD EPYC).", "PBE0 single points without and with spin–orbit coupling, in the DFT code, 3 runs (3 to 6 atoms): 6 to 14 s each on 4 vCPUs (AMD EPYC).", "CCSD(T) in a triple-zeta basis, and MP2 in a quadruple-zeta one, in the DFT code (6 atoms): 18 s on 8 vCPUs (AMD EPYC).", "CCSD(T) in a triple-zeta basis, and MP2 in a quadruple-zeta one, in the DFT code, 2 runs (3 atoms): 6 to 20 s each on 4 vCPUs (AMD EPYC).", "PBE0-D3(BJ) single points of the two unrelaxed fragments, in the DFT code (3 atoms): 9 s on 4 vCPUs (AMD EPYC)."]}